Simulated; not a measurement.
{"formula": "ZnInGaO4", "space_group": "R3m", "property": "point defect", "of": {"defect": "Pb on Zn's site"}, "method": {"name": "r²SCAN supercell at one k-point, searched from several starting structures in PBEsol, relaxed in VASP, given its energies by single points in our DFT code, corrected for its size, and set against HSE06's band edges, with VASP's changes of energy in a larger supercell of 175 atoms", "program": "VASP 6.6.1 for the supercells' structures, with our DFT code for their energies, our DFT code for the band edges and the permittivity, and pydefect 0.10.1 for the correction", "known_error": "This sort of defect wasn't checked systematically, but donors' levels deeper than 0.1 eV were 0.4 eV from measured ones on average, and anion vacancies' 0.6 eV; formation energies were 0.5 eV off for Schottky and Frenkel pairs, nearly all in halides, and a like calculation of neutral oxygen vacancies was 0.8 eV off; those tests had no larger supercell. All those tests but the oxygen vacancies' had VASP's energies for the supercells, and not our DFT code's. The cells weren't relaxed again in our DFT code, which would usually change the energies only slightly. A capture's relaxation and emission peak are more sensitive to that."}, "notes": ["Charges from +2 to 0 were calculated, in a supercell of 63 atoms whose images lie 9.9 Å apart. There, at one mean-value k-point, away from Γ, VASP relaxed twelve defect structures with PBEsol, and then, with r²SCAN, the best at each charge that the defect held. A relaxation stops, often at its first step in the second functional, once it is predicted to gain under 4 meV more in the first or 8 meV in the second, and that gain is counted. One that runs out of steps may have up to 50 meV left. The size correction (after Kumagai and Oba) uses a static permittivity of 9.4 to 13.0 by axis.", "The remaining notes are on the crystal's structure and ground state.", "The gap of an oxide of Zn, Cd, In or tetravalent Sn in r²SCAN is often half the real one."], "caution": "Some of these results are doubtful; see the notes after them.", "values": {"host_band_gap_eV": 3.01, "stable_charges": [2, 1, 0], "further_charges_may_be_stable": true, "transition_levels": [{"charges": "+2/+1", "above_valence_band_eV": 1.94, "below_conduction_band_eV": 1.07}, {"charges": "+1/0", "above_valence_band_eV": 2.21, "below_conduction_band_eV": 0.8}], "formation_energy_with_fermi_level_at_valence_band_top_eV": {"+2": -2.54, "+1": -0.6, "0": 1.61}, "formation_energy_with_fermi_level_in_mid_gap_eV": 0.47, "growth_for_these_energies": {"favours_the_defect": "most", "chemical_potentials_from_elements_at_0_K_eV": {"Pb": -1.4, "Zn": -2.17}, "in_equilibrium_with": ["the phases into which the crystal would decompose, in its place", "solid ZnO from the Materials Project", "solid PbO from the Materials Project"]}, "unpaired_electrons": {"+2": 0, "+1": 1, "0": 0}, "capture_of_a_carrier": {"charge_before": 1, "captures": "hole", "zero_phonon_line_eV": 1.94, "relaxation_energy_eV": 0.87, "mean_phonon_energy_meV": 59, "huang_rhys_factor": 14.6, "classical_barrier_to_nonradiative_capture_eV": 0.33, "emission_peak_if_radiative_eV": 1.07, "emission_width_at_300_K_eV": 0.59}}, "structure": {"cell": {"a": 3.311, "c": 25.764}, "sites": [["Zn", "3a", 0, 0, 0], ["In", "3a", 0, 0, 0.2157], ["Ga", "3a", 0, 0, 0.4316], ["O", "3a", 0, 0, 0.0977], ["O", "3a", 0, 0, 0.3553], ["O", "3a", 0, 0, 0.5074], ["O", "3a", 0, 0, 0.9235]], "relaxed_in": "r²SCAN", "starting_structure": "a calculated one from the Materials Project"}, "ground_state": {"method": "r²SCAN", "program": "our DFT code", "energy_above_hull_meV_per_atom": 22, "magnetic_order": "none"}, "notes_on_the_results": {"notes": ["Aligned by the mean electrostatic potential, HSE06's valence-band top lies 0.96 eV below r²SCAN's, and its conduction-band bottom 0.29 eV above r²SCAN's, whose gap is 1.76 eV with the supercell's settings. Unless it is said below, a deep level stays put while those edges move, so its depth changes by that edge's shift.", "The formation energies and levels are from single points in our DFT code with r²SCAN, at the same k-point, on the structures that VASP relaxed: the perfect cell's and the defect's at charges of +2, +1 and 0. The elements' energies are our DFT code's too, as the chemical potentials are. The structures, the spins, the orbitals that decide which states count, the changes in the larger supercell and the relaxation that follows a capture are VASP's. So are r²SCAN's own gap and band edges above, and the energy by which the perfect crystal traps a carrier, which therefore compares only roughly with the energies here.", "With r²SCAN, VASP also relaxed the states that are stable or nearly so in a larger supercell, of 175 atoms whose images lie 12.8 Å apart, and corrected them likewise. That changed their energies by −0.07 eV at +2, −0.07 eV at +1 and −0.11 eV at 0. The results include those changes, while the structures, the relaxation that follows a capture and any other state's energy are the first cell's. Counting from the valence-band top, the first cell alone gave (+2/+1) at 1.94 eV; (+1/0) at 2.25 eV.", "At a charge of +2, it has 5 O at 2.05 to 2.36 Å, where Zn had 5 O at 1.97 to 2.52 Å. At a charge of +1, with one unpaired electron and 83% of the atoms' spin on one Pb and four O, it has 5 O at 2.15 to 2.48 Å, where Zn had 5 O at 1.97 to 2.52 Å. At a charge of 0, it has 5 O at 2.25 to 2.56 Å, where Zn had 5 O at 1.97 to 2.52 Å.", "These energies put the crystal 22 meV per atom above its competing phases of other formulas, which is within the functional's error, so it is taken as level with them, which narrows the chemical potentials' range or fixes them.", "At a charge of +1 the defect can capture a hole from the valence-band top, which frees 1.94 eV. The atoms then move, by 1.7 amu^½ Å in mass-weighted distance, and give 0.87 eV to phonons, so the emission peaks at 1.07 eV. Of that relaxation, 0.32 eV is the correction for the cell's size, mostly for the ions' polarisation beyond it. The motion and its forces are only those within the cell. By the forces that set off that motion, the phonons' mean energy is 59 meV, and so the Huang–Rhys factor is 15. That makes the band 0.53 eV wide at half its height in the cold, and 0.59 eV at 300 K. The two states' parabolas cross 0.33 eV up, which is the classical barrier to capture without light. Any error in HSE06's gap passes into these energies. Stiff modes rule the phonons' mean energy, so the Huang–Rhys factor is a lower bound. The hole is taken from its band's edge, though by this method it first traps itself in this crystal, by perhaps 0.25 eV, which would lower the zero-phonon line by as much. In our tests in GaN, this method's emission peaks were 0.15 to 0.9 eV too low.", "Spin–orbit coupling is left out, and could move a level in the 6p shell of Pb by half an eV or more, though hardly one in its 6s shell. No run was made at a negative charge, since the search stops where PBEsol shows no level of the defect's own for more electrons, so such a state isn't ruled out.", "O₂ is taken as no richer than at 1000 K and 1 bar, and all else is at 0 K. With the Fermi level less than 1.27 eV above the valence-band top its energy is below zero, so it would form until it had pushed the Fermi level back.", "Only the nearest neighbours are listed, so longer bonds may be left out. HSE06 often makes so wide a gap too narrow, by a few tenths of an eV or, in the widest, by over 2 eV, so levels may lie further from one edge or both than is given, and one just inside the true gap may be missed. The edges' error also passes into the formation energies of charged states, and of those with a shallow or localised carrier.", "The functionals r²SCAN, HSE06 and DD-RSH-CAM agree that this defect can turn positive (a donor level), and that it is stable at a charge of +2, +1 and 0. A level counts here however deep it is, and needn't dope the crystal. Further charges may be stable in each. Of the levels that can be compared, (+2/+1) differs most: r²SCAN, HSE06 and DD-RSH-CAM put it 64%, 66% and 69% of the way up their gaps, and differ by 5% of the gap. These results aren't independent: each hybrid starts from r²SCAN's structures and spins and tries no other charge, and r²SCAN takes HSE06's band edges. The programs differ too, since r²SCAN's energies are our DFT code's and a hybrid's are VASP's, which can account for part of any disagreement. In r²SCAN, the two programs put this defect's levels up to 0.04 eV apart, or 1.4% of the gap."]}, "run_times": {"this_property": ["Our DFT code, r²SCAN single point, 5 runs: from 4 s (7 atoms, 121 k-points) to 88 s (63 atoms, 1 k-point, spin-polarised, charged cell) on 4 vCPUs, summing to 3.6 min.", "Our DFT code, HSE06 single point with band energies (7 atoms, 121 k-points, bands at 3 k-points): 31 s on 16 vCPUs (AMD EPYC).", "Our DFT code, r²SCAN single point with band energies (7 atoms, 432 k-points, bands at 4 k-points): 5 s on 4 vCPUs (AMD EPYC).", "Our DFT code, r²SCAN DFPT Γ-point phonons, permittivity and Born charges with their ground state (7 atoms, 256 k-points, further k-points of its own for the field's response): 15 s on 16 vCPUs (AMD EPYC).", "pydefect, finite-size charge corrections, 12 runs: 1 to 4 s each on 4 vCPUs, summing to 25 s.", "Its runs, timed or not, include those on the perfect crystal, and any on an element, but not those behind its hull of competing phases."]}}